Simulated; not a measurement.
{"formula": "Mg2TaAl5", "space_group": "I4/mmm", "property": "electric field gradients and quadrupole couplings", "method": {"name": "r²SCAN", "program": "dft", "known_error": "In our tests on 74 crystals, 83 quadrupole couplings of various elements lay typically 10% from the measured ones, and within 25% four times in five, though small ones can be far off."}, "notes": ["The gradients are for atoms at rest. Vzz is the tensor's principal value of largest size. A coupling is the size of eQVzz/h, for the isotope's tabulated quadrupole moment Q (Stone, IAEA, INDC(NDS)-0833, 2021). A site's number counts its element's sites in the structure's order.", "Spin–orbit coupling is left out, which can move the gradients at and beside Ta. In our tests it moved some heavy elements' by next to nothing, and Bi's in Bi₂Se₃ by over half."], "caution": "Some of these results are doubtful; see the notes after them.", "structure": {"cell": {"a": 3.938, "c": 17.537}, "sites": [["Mg", "4e", 0, 0, 0.2533], ["Ta", "2a", 0, 0, 0], ["Al", "2b", 0, 0, 0.5], ["Al", "8g", 0, 0.5, 0.1189]], "relaxed_in": "r²SCAN", "starting_structure": "a calculated one from the Alexandria database"}, "values": {"sites": {"Mg": {"Vzz_1e21_V_per_m2": -0.18, "asymmetry": 0.0, "isotope": "25Mg", "quadrupole_coupling_size_MHz": 0.875, "highest_NQR_line_MHz": 0.262}, "Ta": {"Vzz_1e21_V_per_m2": -14.8, "asymmetry": 0.0, "isotope": "181Ta", "quadrupole_coupling_size_MHz": 1136, "highest_NQR_line_MHz": 244}, "Al1": {"Vzz_1e21_V_per_m2": 3.12, "asymmetry": 0.0, "Vzz_axis": "along c", "isotope": "27Al", "quadrupole_coupling_size_MHz": 11.1, "highest_NQR_line_MHz": 3.32}, "Al2": {"Vzz_1e21_V_per_m2": 1.28, "asymmetry": 0.65, "Vzz_axis": "at right angles to c", "isotope": "27Al", "quadrupole_coupling_size_MHz": 4.52, "highest_NQR_line_MHz": 1.27}}}, "ground_state": {"method": "r²SCAN", "program": "dft", "energy_above_hull_meV_per_atom": 96, "magnetic_order": "none"}, "notes_on_the_results": {"notes": ["By Löwdin's projections, Al1's p orbital along the axis of Vzz holds 0.57 electrons, and the two across it 0.76 each on average; Al2's p orbital along the axis of Vzz holds 0.75 electrons, and the two across it 0.91 each on average. These counts move charge from anions to cations, so they compare only between sites with like neighbours, and to about 0.03 electron. In our tests an imbalance of under 0.2 electron followed the gradient poorly.", "At Mg and Ta, a coarser mesh of k-points may change the gradient by up to a quarter, or by 0.04 × 10²¹ V/m² where it is small."]}, "run_times": {"this_property": ["r²SCAN single point with electric field gradients (8 atoms, 3,087 k-points): 12 s on 16 vCPUs (Intel Xeon).", "r²SCAN single point with electric field gradients (8 atoms, 1,600 k-points): 21 s on 4 vCPUs (Intel Xeon).", "r²SCAN single point (8 atoms, 675 k-points): 16 s on 4 vCPUs (Intel Xeon).", "Together these used 5.7 vCPU-minutes."]}}